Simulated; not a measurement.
{"formula": "Sn2P2O7", "space_group": "P-1", "property": "surface energy and band edges", "of": {"face": "(0 1 -1)", "terminations": ["O, with half a plane of O at 0.12 Å and O at 0.40 Å beneath it as cut", "half a plane of O, with 3 O at 1.20 Å beneath it as cut"]}, "method": {"name": "r²SCAN on a slab", "program": "dft"}, "notes": ["The cut isn't flat, but goes round some atoms.", "The slab's two sides differ, so its energy and stress are their means, and any pair of numbers is in the order of the terminations.", "The slab is bare and stoichiometric. A learned potential (PET-OMat) chose its cut and starting positions, from which r²SCAN relaxed it, with its middle held.", "The values leave out spin–orbit coupling.", "The remaining notes are on the crystal's structure and ground state.", "The gap in r²SCAN is typically 20 to 30% too narrow, by our tests."], "caution": "Some of these results are doubtful; see the notes after them.", "structure": {"cell": {"a": 5.32, "b": 11.554, "c": 11.699, "alpha": 99.82, "beta": 98.19, "gamma": 97.97}, "sites": [["Sn", "2i", 0.1549, 0.341, 0.4662], ["Sn", "2i", 0.2294, 0.8631, 0.9698], ["Sn", "2i", 0.2854, 0.0053, 0.6444], ["Sn", "2i", 0.3113, 0.5584, 0.1297], ["P", "2i", 0.1824, 0.2161, 0.8473], ["P", "2i", 0.1961, 0.7642, 0.3496], ["P", "2i", 0.2974, 0.62, 0.7626], ["P", "2i", 0.303, 0.1727, 0.2395], ["O", "2i", 0.0345, 0.7678, 0.0833], ["O", "2i", 0.0937, 0.2531, 0.7226], ["O", "2i", 0.1344, 0.5979, 0.6403], ["O", "2i", 0.1349, 0.1791, 0.3353], ["O", "2i", 0.1514, 0.1249, 0.1167], ["O", "2i", 0.1534, 0.7593, 0.4752], ["O", "2i", 0.1817, 0.6939, 0.8545], ["O", "2i", 0.2295, 0.0882, 0.8171], ["O", "2i", 0.3335, 0.8847, 0.3389], ["O", "2i", 0.3196, 0.6602, 0.2996], ["O", "2i", 0.3533, 0.5035, 0.7947], ["O", "2i", 0.429, 0.3009, 0.9056], ["O", "2i", 0.4217, 0.3105, 0.2458], ["O", "2i", 0.4695, 0.8913, 0.7382]], "relaxed_in": "r²SCAN", "starting_structure": "a measured one from the Crystallography Open Database", "slab": {"atoms": 88, "thickness_A": 17.8, "surface_cell": {"a": 5.32, "b": 14.76, "gamma": 98.0}}}, "values": {"mean_surface_energy_J_per_m2": null, "ionisation_energy_eV": null, "electron_affinity_eV": null}, "ground_state": {"method": "r²SCAN", "program": "dft", "energy_above_hull_meV_per_atom": 0, "magnetic_order": "none"}, "notes_on_the_results": {"notes": ["More than 3.5 Å below the face, neighbouring atoms move 0.5 Å against each other as the slab relaxes, so it may no longer be a piece of this crystal. So its figures are unreliable, and none is given as a value.", "The cut breaks 5.1 Sn–O (2.11 to 2.15 Å) bonds per nm², besides 1.3 Sn–O (2.93 Å) contacts, for the two new faces together."], "on_the_method": {"known_error": "None applies, since it gives no value."}}, "run_times": {"this_property": ["The learned potential PET-OMat, first guess at the structure, which DFT may not use (44 atoms): 22 s on 4 vCPUs (AMD EPYC).", "The learned potential PET-OMat, screening and relaxations of candidate slabs, 4 runs: from 6.0 min (at most 128 atoms, 1 face) to 27 min (at most 200 atoms, 9 faces) on 16 vCPUs (AMD EPYC), summing to 54 min.", "r²SCAN relaxation in a fixed cell, 7 runs (8 k-points, cell with vacuum): from 39 s (44 atoms, 8 steps) to 1.9 min (88 atoms, 9 steps) on 16 vCPUs (AMD EPYC), summing to 7.4 min.", "r²SCAN single point, 14 runs: from 11 s (44 atoms, 24 k-points) to 1.7 min (132 atoms, 8 k-points, cell with vacuum) on 16 vCPUs (AMD EPYC), summing to 6.9 min.", "r²SCAN single point with band energies, 5 runs: from 8 s (44 atoms, 12 k-points, bands at 1 k-point) to 81 s (88 atoms, 8 k-points, bands at 22 k-points, cell with vacuum) on 16 vCPUs (AMD EPYC), summing to 3.7 min.", "HSE06 single point with band energies (44 atoms, 12 k-points, bands at 3 k-points): 42 s on 32 vCPUs (AMD EPYC).", "HSE06 single point, 3 runs (44 atoms, 6 k-points, cell with vacuum): 59 to 85 s each on 16 vCPUs (AMD EPYC), summing to 3.6 min.", "Together these used 20 vCPU-hours.", "These runs were for 4 cuts of its faces together."]}}